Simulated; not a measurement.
{"formula": "SnSeS", "space_group": "C2/m", "property": "effective masses", "method": {"name": "r²SCAN+rVV10 without spin–orbit coupling or phonons, as the bare bands' conductivity masses, averaged over each edge's carriers at 300 K", "program": "The DFT code and BoltzTraP2 26.3.1", "known_error": "In our tests against HSE06 with spin–orbit coupling, r²SCAN's mean masses were 8% off for the electrons of 12 semiconductors and 13% off for the holes of nine, which were mostly too light."}, "notes": ["The layers lie in the bc plane.", "A carrier's mass is the harmonic mean over directions.", "The distance to the next band is the least at one k-point, among the states within 0.1 eV of the edge.", "Coordinates of k are in the reciprocal axes of the conventional cell."], "caution": "The crystal's structure or ground state is in some doubt; see the notes after the results.", "structure": {"cell": {"a": 12.623, "b": 3.747, "c": 6.472, "beta": 100.68}, "sites": [["Sn", "4i", 0.2507, 0, 0.2469], ["Se", "4i", 0.3785, 0, 0.6308], ["S", "4i", 0.1337, 0, 0.876]], "relaxed_in": "r²SCAN+rVV10", "starting_structure": "a calculated one from the Alexandria database"}, "values": {"electron_mass_mₑ": 0.37, "electron_masses_by_direction_mₑ": {"along b": 0.26, "at 20° from c": 0.4, "at 20° from the normal to the bc plane": 0.55}, "electron_mass_within_layers_mₑ": 0.32, "electron_density_of_states_mass_mₑ": 0.5, "effective_density_of_conduction_states_at_300_K_per_cm3": 8.8e+18, "conduction_bottom_at": "zone-boundary point k = (1, 0, 0)", "distance_to_the_next_conduction_band_eV": 0.65, "hole_mass_mₑ": 0.63, "hole_masses_by_direction_mₑ": {"along b": 0.24, "along a": 2.1, "normal to the ab plane": 4.2}, "hole_mass_within_layers_mₑ": 0.46, "hole_density_of_states_mass_mₑ": 1.5, "effective_density_of_valence_states_at_300_K_per_cm3": 4.4e+19, "valence_top_at": "zone-boundary point k = (1, 0, −0.5)", "distance_to_the_next_valence_band_eV": 0.24}, "ground_state": {"method": "r²SCAN+rVV10", "program": "dft", "energy_above_hull_meV_per_atom": 9, "magnetic_order": "none"}, "notes_on_the_results": {"notes": ["The remaining notes are on the crystal's structure and ground state.", "At its size, the gap in r²SCAN+rVV10 is typically 20 to 40% too narrow, by our tests, and can be under half the real one."]}, "run_times": {"this_property": ["r²SCAN+rVV10 single point with band energies (6 atoms, 160 k-points, bands at 113 k-points): 11 s on 4 vCPUs (AMD EPYC).", "r²SCAN+rVV10 single point with band energies, 4 runs (6 atoms, 160 k-points): from 6 s (bands at 255 k-points) to 10 s (bands at 320 k-points) on 16 vCPUs, summing to 32 s.", "BoltzTraP2, band interpolation and Boltzmann transport (6 atoms, 6 bands, 621 irreducible k-points): 14 s on 4 vCPUs (AMD EPYC).", "Together these used 10 vCPU-minutes."]}}